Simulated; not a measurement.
{"about": "The threshold displacement energy is the least kinetic energy that one atom of a crystal has to be given for a defect to be left behind. It decides which ions and electrons damage the crystal in plasma etching, ion implantation and electron microscopy, and it depends strongly on the direction of the kick.", "case": "Si, bonded to 4 Ge, in SiGe (zinc blende structure), kicked in one direction (random direction 4, along [0.34 0.92 −1], 49° from pointing at a bonded neighbour)", "series": ["Displacing Si, bonded to 4 Ge, in SiGe (zinc blende structure), as the kick's direction (indexed in cubic axes) changes", "Displacing an atom A, bonded to 4 X, in crystals AX of the zinc blende structure, with the kick's direction fixed (random direction 4, along [0.34 0.92 −1], 49° from pointing at a bonded neighbour), as the crystal changes"], "method": "Born–Oppenheimer molecular dynamics in r²SCAN, in VASP (plane waves to 300 eV, the PAW files Si, Ge, one mean-value k-point, no spin, and Gaussian smearing of 0.1 eV), in a cell of 144 atoms at the lattice constants of r²SCAN. One atom of the relaxed crystal is given the kick, and our own velocity Verlet integrator moves the atoms on VASP's forces. Friction on the half of the atoms that lie farthest from the kick stands in for the rest of the crystal. A trajectory ends once every atom is back on a site of its own element, though not necessarily its first one, or once the damage has stopped changing. What is left is then relaxed, and counts as damage if an atom is still out of place and the cell lies over 0.5 eV above the perfect one. The kick is raised in strides of 20%, or more while no atom gets far, and the first stride that leaves damage is halved. Where an atom first went over 1.8 bonds and came back, at under two thirds of the threshold, the kicks 9.5% on either side are tried too. This ordered crystal stands in for the alloy in chips, which is random.", "limits": "The nuclei are classical and start at rest, with no thermal or zero-point motion, which would blur the threshold. The electrons stay in their lowest state without spin, so excited states and doping play no part. The cell as a whole is neutral, though a vacancy and an interstitial in it can take opposite charges. Damage counts as lasting if it's still there at the end, however small the barrier to its healing, so much of it may not survive at room temperature. A stronger kick doesn't always leave more damage, and a narrow window of damage can be missed between the kicks that were tried, or below them.", "tests_of_the_method": "The cell's size, the friction and the rules for ending a trajectory were tested without DFT, on 180 thresholds in eight classical models of Si, diamond, SiC, GaN, CdTe, quartz and MgO, against longer runs in cells of about 4,000 atoms with no friction, and with the damage relaxed in both. Of the thresholds for any damage, 60% were the same and 86% within 20%, but 8% differed by over a factor of 1.5, and those for a vacancy and an interstitial did about as well. In the same models a search in steps of 9.5% found a lower window of damage in a tenth of the cases, a median 30% lower. The PAW files' errors at short range are from two free atoms' energy in r²SCAN, in VASP at 400 eV, less that with all electrons, in PySCF. Of 24 relaxed vacancy–interstitial pairs that were drawn at random (in Al2O3, AlN, GaAs, Ge, MgO, Si3N4, SiC, SiGe, SiO2), and run for 0.5 ps at about 250 K, 24 lasted. ", "lab_check": "In tetrahedral semiconductors this method passed its check against measurements. It sets r²SCAN's least threshold for a vacancy and an interstitial, over 10 to 16 directions, against one study's least threshold for each atom, as measured by irradiation with electrons: Si in Si, 10.4 against 12.9 eV (−19%, Loferski and Rappaport, Phys. Rev. 111, 432 (1958)); Ge in Ge, 9.52 against 14.5 eV (−34%, Loferski and Rappaport, Phys. Rev. 111, 432 (1958)); C in diamond, 31.1 against 35 eV (−11%, Phys. Rev. B 14, 3690 (1976)); C in SiC (3C), 18 against 21 eV (−14%, Limoge, C. R. Physique 9, 370 (2008)); As in GaAs, 10.4 against 10 eV (+4%, Barry et al., IEEE Trans. Nucl. Sci. 37, 1726 (1990)); P in InP, 10.4 against 8 eV (+30%, Massarani and Bourgoin, Phys. Rev. B 34, 2470 (1986)); Ga in GaN, 23.7 against 19 eV (+25%, IEEE Trans. Nucl. Sci. (2002)). The median error is 19%, against a pass mark of 25%. Of the 13 pairs whose measured values differ by a factor of 1.5 or more, 11 are in the right order, against a mark of 80%, and the error in their log ratios is 32% of those ratios' size, against a mark of 50%. Our rule for an empty site was changed after InP's first results had been seen. That is 7 of the 14 atoms that were planned, and the rest were left out for their cost and their little use in chips. Indium in InP wasn't among them, as its two measurements disagree (3 to 4 eV, and 6.7), but our 10.4 eV is at least 55% over both, and with 6.7 the pairs' order would just miss its mark. Our damage may be among any element and has to last only a picosecond or less, whereas a measurement is put down to one element, and sees only defects that last far longer.", "crystal_in_r²SCAN": {"name": "SiGe (zinc blende structure)", "axes_in_which_directions_are_indexed_Å": {"a": [5.553, 0.0, 0.0], "b": [0.0, 5.553, 0.0], "c": [0.0, 0.0, 5.553]}, "volume_per_atom_Å³": 21.41, "masses_Da": {"Si": 28.08, "Ge": 72.63}, "shortest_distance_between_the_supercell's_images_Å": 16.2, "the_struck_atom's_bonds_Å": {"Ge": [2.4, 2.4, 2.4, 2.4]}, "the_struck_atom's_Bader_charge": 0.37, "mean_Bader_charges": {"Si": 0.37, "Ge": -0.37}}, "direction": {"name": "random direction 4, along [0.34 0.92 −1], 49° from pointing at a bonded neighbour", "unit_vector": [0.245, 0.656, -0.714], "atoms_near_its_line": [{"element": "Ge", "ahead_Å": 0.26, "aside_Å": 2.39}, {"element": "Ge", "ahead_Å": 0.42, "aside_Å": 2.37}, {"element": "Ge", "ahead_Å": 1.56, "aside_Å": 1.83}, {"element": "Si", "ahead_Å": 3.8, "aside_Å": 0.97}, {"element": "Ge", "ahead_Å": 4.06, "aside_Å": 2.17}, {"element": "Ge", "ahead_Å": 4.23, "aside_Å": 1.83}]}, "threshold_displacement_energy_in_r²SCAN": {"for_any_lasting_damage": {"eV": 10.4, "between_eV": [9.95, 10.9]}, "for_a_vacancy_and_an_interstitial": {"eV": 10.4, "between_eV": [9.95, 10.9]}, "about": "Each is the middle of the two kicks that it lies between. The second needs an empty site: one that is left over when as many sites as possible are each given an atom of their own, within 0.8 of their shortest bond, or 0.65 for an atom of another element that has a nearer site. The second is usually sought up to three times the first, or 153 eV. The first also counts switched bonds and swapped atoms, if they cost over 0.5 eV. Either counts damage among any of the crystal's elements, and not only the struck one."}, "kicks_tried_in_r²SCAN": [{"kick_eV": 6.91, "outcome": "no damage: the crystal healed", "farthest_move_of_the_struck_atom_Å": 2.46, "most_kinetic_energy_of_another_atom_eV": 2.4, "fs": 231, "steps": 66, "drift_in_energy_as_percent_of_the_kick": 0.9}, {"kick_eV": 8.29, "outcome": "no damage: the crystal healed", "farthest_move_of_the_struck_atom_Å": 2.86, "most_kinetic_energy_of_another_atom_eV": 2.5, "fs": 256, "steps": 73, "drift_in_energy_as_percent_of_the_kick": 0.2}, {"kick_eV": 9.95, "outcome": "no damage: the crystal healed", "farthest_move_of_the_struck_atom_Å": 3.44, "most_kinetic_energy_of_another_atom_eV": 2.0, "fs": 338, "steps": 96, "drift_in_energy_as_percent_of_the_kick": 0.3}, {"kick_eV": 10.9, "outcome": "damage (empty sites: 1 Si; atoms between sites or sharing one: 1 Si)", "farthest_move_of_the_struck_atom_Å": 4.99, "most_kinetic_energy_of_another_atom_eV": 0.6, "stored_energy_eV": 7.02, "fs": 589, "steps": 138, "drift_in_energy_as_percent_of_the_kick": 0.2}, {"kick_eV": 11.9, "outcome": "damage (empty sites: 1 Si; atoms between sites or sharing one: 1 Si)", "farthest_move_of_the_struck_atom_Å": 5.09, "most_kinetic_energy_of_another_atom_eV": 0.6, "stored_energy_eV": 7.02, "fs": 588, "steps": 142, "drift_in_energy_as_percent_of_the_kick": 0.3}], "course_of_the_weakest_damaging_kick_in_r²SCAN": {"kick_eV": 10.9, "columns": ["fs", "the struck atom's distance from its site, Å", "its kinetic energy, eV", "the cell's potential energy, eV"], "rows": [[3.92, 0.34, 10.28, 0.62], [5.26, 0.45, 9.86, 1.05], [8.03, 0.67, 8.82, 2.06], [10.97, 0.89, 7.76, 3.05], [17.36, 1.33, 6.63, 3.81], [25.86, 1.86, 5.82, 4.39], [37.45, 2.49, 3.77, 6.47], [55.83, 3.2, 1.52, 8.39], [82.5, 3.79, 0.47, 8.9], [122.25, 4.37, 0.44, 9.31], [186.83, 4.99, 0.02, 8.84], [276.26, 4.88, 0.03, 8.29], [415.38, 4.58, 0.04, 8.63]], "highest_potential_energy": {"eV": 9.51, "as_percent_of_the_kick": 87, "fs": 157.0, "the_struck_atom's_distance_from_its_site_Å": 4.85}, "most_kinetic_energy_of_another_atom": {"element": "Ge", "eV": 0.64, "fs": 261.4}, "closest_approaches_Å": {"Ge–Ge": 2.81, "Ge–Si": 1.98, "Si–Si": 2.32}, "error_of_the_PAW_files_for_two_free_atoms_that_close_as_percent_of_the_kick": {"Ge–Si": 0.2}}, "what_it_leaves_in_r²SCAN": {"kick_eV": 10.9, "the_struck_atom_ends": "between sites, 4.7 Å from its start", "empty_sites": [{"element": "Si", "from_the_struck_atom's_site_Å": 0.0}], "atoms_out_of_place": 1, "those_atoms": [{"atom": "the struck Si (number 0)", "moved_Å": 4.7, "nearest_site": "Ge", "from_that_site_Å": 2.36, "from_the_nearest_empty_site_or_its_periodic_image_Å": 4.7, "neighbours_Å": [["Ge", 2.51], ["Ge", 2.51], ["Ge", 2.51], ["Ge", 2.62]]}], "atoms_that_took_a_like_atom's_site": 0, "stored_energy_eV": 7.02, "stored_as_percent_of_the_kick": 64}, "energies_by_method": {"about": "Single points in VASP, without spin, on the r²SCAN structures from the kick of 10.9 eV, each less the perfect cell's energy in the same method. They show how far the methods agree on the energies behind the threshold, and aren't thresholds themselves.", "potential_energy_of_its_highest_frame": {"r²SCAN": {"eV": 9.51}, "PBEsol": {"eV": 7.7, "percent_over_r²SCAN": -19.1}, "RPBE": {"eV": 7.98, "percent_over_r²SCAN": -16.1}, "HSE06": {"eV": 9.68, "percent_over_r²SCAN": 1.7}, "with_other_settings": {"r²SCAN on four k-points": {"eV": 9.52, "percent_over_r²SCAN": 0.1}, "r²SCAN at 500 eV, with the PAW files Si_GW, Ge_d_GW": {"eV": 9.49, "percent_over_r²SCAN": -0.2}}, "the_methods_agree_on_its_sign": true}, "energy_stored_in_the_relaxed_damage": {"r²SCAN": {"eV": 7.02}, "PBEsol": {"eV": 5.49, "percent_over_r²SCAN": -21.8}, "RPBE": {"eV": 5.64, "percent_over_r²SCAN": -19.7}, "HSE06": {"eV": 7.22, "percent_over_r²SCAN": 2.8}, "with_other_settings": {"r²SCAN on four k-points": {"eV": 7.07, "percent_over_r²SCAN": 0.8}, "r²SCAN at 500 eV, with the PAW files Si_GW, Ge_d_GW": {"eV": 7.01, "percent_over_r²SCAN": -0.1}}, "the_methods_agree_on_its_sign": true}, "spin": "In r²SCAN, a start from parallel moments on the atoms around the damage finds no lower state with spin."}, "projectiles_from_r²SCAN's_threshold_for_any_damage": {"about": "The least energy with which each could hand a free atom of this element 10.4 eV, in one head-on collision. These aren't a real ion's thresholds: it loses energy on its way in and pushes on several atoms at once, but in a compound can hand on more by way of another element's atom.", "ions_eV": {"H": 77.7, "He": 23.8, "B": 13.0, "F": 10.8, "Ar": 10.7, "As": 13.1, "Xe": 17.9}, "electron_keV": 119.0}, "repeats": [{"method": "PBEsol in place of r²SCAN, at its own lattice constants", "about": "Its search began at the main one's two deciding kicks, and has the same steps of 9.5%, so a smaller change may not show. Even two runs of one kick with the same settings can end differently, as tiny differences grow, so a change needn't come from what was altered.", "threshold_for_any_lasting_damage_eV": 15.0, "percent_over_the_main_one": 44, "kicks_that_left_no_damage_eV": [9.95, 10.9, 13.1, 14.3], "kicks_that_left_damage_eV": [15.7]}], "structures": {"about": "Lengths are in Å, positions are Cartesian, and atoms are counted from 0.", "primitive_cell": {"symbols": ["Si", "Ge"], "cell": [[0.0, 2.7765, 2.7765], [2.7765, 0.0, 2.7765], [2.7765, 2.7765, 0.0]], "positions": [[5.5531, 2.7765, 2.7765], [1.3883, 1.3883, 1.3883]]}, "struck_atom_of_the_primitive_cell": 0, "supercell_in_primitive_vectors": [[-5, 2, 2], [-2, 5, -1], [2, 1, -5]], "struck_atom_of_the_supercell": {"number": 0, "starts_at": [19.436, -8.33, 0.0]}, "supercell_after_the_kick_of_10.9_eV": {"symbols": ["Si", "Ge", "Si", "Ge", "Si", "Ge", "Si", "Ge", "Si", "Ge", "Si", "Ge", "Si", "Ge", "Si", "Ge", "Si", "Ge", "Si", "Ge", "Si", "Ge", "Si", "Ge", "Si", "Ge", "Si", "Ge", "Si", "Ge", "Si", "Ge", "Si", "Ge", "Si", "Ge", "Si", "Ge", "Si", "Ge", "Si", "Ge", "Si", "Ge", "Si", "Ge", "Si", "Ge", "Si", "Ge", "Si", "Ge", "Si", "Ge", "Si", "Ge", "Si", "Ge", "Si", "Ge", "Si", "Ge", "Si", "Ge", "Si", "Ge", "Si", "Ge", "Si", "Ge", "Si", "Ge", "Si", "Ge", "Si", "Ge", "Si", "Ge", "Si", "Ge", "Si", "Ge", "Si", "Ge", "Si", "Ge", "Si", "Ge", "Si", "Ge", "Si", "Ge", "Si", "Ge", "Si", "Ge", "Si", "Ge", "Si", "Ge", "Si", "Ge", "Si", "Ge", "Si", "Ge", "Si", "Ge", "Si", "Ge", "Si", "Ge", "Si", "Ge", "Si", "Ge", "Si", "Ge", "Si", "Ge", "Si", "Ge", "Si", "Ge", "Si", "Ge", "Si", "Ge", "Si", "Ge", "Si", "Ge", "Si", "Ge", "Si", "Ge", "Si", "Ge", "Si", "Ge", "Si", "Ge", "Si", "Ge"], "cell": [[11.1062, -8.3296, -8.3296], [11.1062, -8.3296, 8.3296], [-11.1062, -8.3296, 8.3296]], "positions": [[22.13, -5.61, -2.72], [15.34, -9.7, -1.38], [19.42, -11.12, 2.79], [15.35, -12.46, 1.35], [19.44, -13.89, 5.56], [15.27, -15.29, 4.16], [22.22, -11.11, 5.56], [18.05, -12.51, 4.18], [19.44, -16.66, 8.33], [15.27, -18.07, 6.93], [13.91, -5.56, -2.77], [9.72, -6.94, -4.16], [13.93, -8.32, -0.01], [9.72, -9.71, -1.39], [16.78, -5.62, -0.04], [12.51, -6.94, -1.39], [13.97, -11.03, 2.71], [9.71, -12.48, 1.37], [16.79, -8.34, 2.7], [12.51, -9.69, 1.36], [13.89, -13.9, 5.57], [9.61, -15.35, 4.08], [16.66, -11.11, 5.55], [12.56, -12.43, 4.1], [19.43, -8.33, 5.54], [15.35, -9.68, 4.12], [13.92, -16.75, 8.42], [9.35, -17.92, 7.13], [16.66, -13.89, 8.33], [12.5, -15.38, 7.05], [19.43, -11.12, 8.31], [15.27, -12.49, 6.96], [13.85, -19.44, 11.11], [9.72, -20.82, 9.73], [11.11, -5.56, 0.0], [6.94, -6.94, -1.39], [8.33, -11.09, 2.75], [4.14, -12.49, 1.38], [11.12, -8.32, 2.77], [6.93, -9.7, 1.37], [13.92, -5.57, 2.76], [9.72, -6.94, 1.38], [8.24, -13.87, 5.54], [4.22, -15.28, 4.2], [11.1, -11.07, 5.55], [6.93, -12.46, 4.12], [13.91, -8.33, 5.52], [9.71, -9.7, 4.15], [16.65, -5.55, 5.56], [12.51, -6.94, 4.16], [10.96, -13.97, 8.43], [7.26, -15.43, 7.1], [13.86, -11.12, 8.34], [9.62, -12.41, 7.02], [16.63, -8.34, 8.31], [12.52, -9.7, 6.94], [10.99, -16.62, 11.04], [7.24, -17.94, 9.6], [13.85, -13.9, 11.11], [9.36, -15.46, 9.6], [5.55, -8.33, 2.79], [1.3, -9.74, 1.41], [8.33, -5.56, 2.77], [4.17, -6.94, 1.41], [11.11, -2.79, 2.77], [6.94, -4.17, 1.39], [5.54, -11.1, 5.55], [1.39, -12.51, 4.18], [8.33, -8.32, 5.56], [4.14, -9.72, 4.16], [11.11, -5.55, 5.54], [6.94, -6.94, 4.17], [8.23, -11.03, 8.42], [4.22, -12.53, 6.95], [11.12, -8.32, 8.33], [6.91, -9.69, 6.93], [13.85, -5.53, 8.32], [9.72, -6.93, 6.95], [8.37, -13.88, 11.12], [4.24, -15.28, 9.7], [11.11, -11.1, 11.12], [6.92, -12.52, 9.77], [13.91, -8.32, 11.13], [9.73, -9.69, 9.74], [11.11, -13.88, 13.88], [6.95, -15.25, 12.49], [5.53, -2.8, 2.77], [1.34, -4.19, 1.38], [8.23, -0.1, 2.7], [4.15, -1.4, 1.39], [2.74, -8.33, 5.54], [-1.39, -9.74, 4.16], [5.54, -5.56, 5.55], [1.33, -6.96, 4.13], [8.36, -2.79, 5.55], [4.14, -4.18, 4.16], [2.81, -11.13, 8.32], [-1.38, -12.5, 6.94], [5.52, -8.32, 8.33], [1.4, -9.73, 6.94], [8.33, -5.54, 8.33], [4.14, -6.94, 6.93], [10.98, -2.71, 8.29], [6.94, -4.17, 6.92], [5.53, -11.1, 11.12], [1.41, -12.5, 9.71], [8.32, -8.32, 11.12], [4.15, -9.72, 9.73], [11.11, -5.56, 11.11], [6.94, -6.94, 9.71], [8.33, -11.1, 13.89], [4.15, -12.49, 12.51], [11.11, -8.33, 13.88], [6.94, -9.72, 12.5], [8.33, -13.89, 16.65], [4.14, -15.26, 15.27], [5.54, 2.78, 2.77], [1.4, 1.39, 1.4], [2.81, -2.76, 5.57], [-1.39, -4.15, 4.18], [5.67, 0.04, 5.62], [1.41, -1.38, 4.17], [0.01, -8.33, 8.32], [-4.17, -9.71, 6.94], [2.8, -5.52, 8.33], [-1.38, -6.95, 6.93], [5.68, -2.7, 8.34], [1.41, -4.15, 6.94], [2.75, -8.34, 11.12], [-1.37, -9.74, 9.69], [5.55, -5.55, 11.11], [1.41, -6.94, 9.7], [2.74, -11.11, 13.89], [-1.39, -12.51, 12.48], [5.55, -8.33, 13.89], [1.34, -9.71, 12.52], [5.55, -11.12, 16.66], [1.33, -12.46, 15.29], [0.01, -2.77, 8.32], [-4.17, -4.17, 6.94], [0.0, -5.55, 11.07], [-4.19, -6.94, 9.69], [-0.14, -8.43, 13.98], [-4.19, -9.77, 12.51]]}}, "run_times": ["r²SCAN relaxation of the crystal's own cell in VASP (2 atoms): 33 s on 16 vCPUs (AMD EPYC).", "r²SCAN relaxation in VASP (144 atoms): 229 s on 32 vCPUs (AMD EPYC).", "a leg of a r²SCAN trajectory in VASP, 8 runs (144 atoms): 978 to 3,693 s each on 32 vCPUs (AMD EPYC, Intel Xeon).", "r²SCAN relaxation after a trajectory, in VASP, 3 runs (144 atoms): 299 to 3,948 s each on 32 vCPUs (AMD EPYC).", "single points in VASP (r²SCAN, PBEsol, RPBE), 3 runs (144 atoms): 121 to 130 s each on 32 vCPUs (AMD EPYC, Intel Xeon).", "single point in VASP (r²SCAN), 7 runs (144 atoms): 193 to 752 s each on 32 vCPUs (AMD EPYC, Intel Xeon).", "single points in VASP (r²SCAN, HSE06), 3 runs (144 atoms): 1,211 to 2,394 s each on 32 vCPUs (AMD EPYC).", "r²SCAN single point in VASP, with Bader's charges by critic2 (144 atoms): 173 s on 32 vCPUs (AMD EPYC).", "PBEsol relaxation of the crystal's own cell in VASP (2 atoms): 11 s on 16 vCPUs (Intel Xeon).", "PBEsol relaxation in VASP (144 atoms): 141 s on 32 vCPUs (AMD EPYC).", "a leg of a PBEsol trajectory in VASP, 7 runs (144 atoms): 110 to 3,620 s each on 32 vCPUs (AMD EPYC).", "PBEsol relaxation after a trajectory, in VASP, 5 runs (144 atoms): 94 to 260 s each on 32 vCPUs (AMD EPYC)."]}